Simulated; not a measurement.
{"formula": "Rh2Ge3Se3", "space_group": "R-3", "property": "point defect", "of": {"defect": "F on Se's site", "site": ["Se", "18f", 0.0242, 0.1866, 0.3338]}, "method": {"name": "r²SCAN supercell at one k-point, searched from several starting structures in PBEsol, corrected for its size, and set against HSE06's band edges", "program": "VASP 6.6.1, with our DFT code for the band edges and the permittivity, and pydefect 0.10.1 for the correction"}, "notes": ["F₂ is taken as no richer than at 1000 K and 1 bar, and all else is at 0 K."], "caution": "Some of these results are doubtful; see the notes after them.", "structure": {"cell": {"a": 12.125, "c": 14.93}, "sites": [["Rh", "6c", 0, 0, 0.2469], ["Rh", "18f", 0.0011, 0.4973, 0.2491], ["Ge", "18f", 0.0106, 0.174, 0.8391], ["Ge", "18f", 0.0587, 0.6036, 0.106], ["Se", "18f", 0.0242, 0.1866, 0.3338], ["Se", "18f", 0.0509, 0.597, 0.5966]], "relaxed_in": "r²SCAN", "starting_structure": "a calculated one from the Materials Project"}, "values": {"host_band_gap_eV": 0.97, "stable_charges": [1, -1], "transition_levels": [{"charges": "+1/-1", "above_valence_band_eV": 0.61, "below_conduction_band_eV": 0.36}], "formation_energy_with_fermi_level_at_valence_band_top_eV": {"+1": 1.31, "-1": 2.54, "-2": 3.64}, "formation_energy_with_fermi_level_in_mid_gap_eV": 1.8, "growth_for_these_energies": {"favours_the_defect": "most", "chemical_potentials_from_elements_at_0_K_eV": {"F": -3.16, "Se": -0.62}, "in_equilibrium_with": ["solid RhGeSe (structure by analogy)", "solid Ge₃F₈ from the Materials Project", "solid RhGe from the Materials Project"]}}, "ground_state": {"method": "r²SCAN", "program": "our DFT code", "energy_above_hull_meV_per_atom": 0, "magnetic_order": "none"}, "notes_on_the_results": {"notes": ["Charges from +1 to −3 were calculated, in a supercell of 64 atoms whose images lie 12.1 Å apart. There, at one mean-value k-point, away from Γ, VASP relaxed 22 defect structures with PBEsol, and then, with r²SCAN, the best at each charge that the defect held. A relaxation stops, often at its first step in the second functional, once it is predicted to gain under 4 meV more in the first or 8 meV in the second, and that gain is counted. One that runs out of steps may have up to 50 meV left. The size correction (after Kumagai and Oba) uses a static permittivity of 22. Of two sites it is on the one that is lowest at a charge of +1, by 0.04 eV in PBEsol. Its other charges were started only there, and on another site its levels may differ.", "Aligned by the mean electrostatic potential, HSE06's valence-band top lies 0.12 eV below r²SCAN's, and its conduction-band bottom 0.21 eV above r²SCAN's, whose gap is 0.65 eV with the supercell's settings. Unless it is said below, a deep level stays put while those edges move, so its depth changes by that edge's shift.", "The level (+1/−1) takes more than one electron at once (negative U), and there the charge 0 lies 0.32 eV higher by a hydrogen-like estimate.", "At a charge of +1, it has 1 Ge at 1.93 Å and 1 Rh at 2.54 Å, where Se had 2 Rh at 2.50 to 2.55 Å and 2 Ge at 2.52 to 2.68 Å (of which 1 Rh is now 2.81 Å away and 1 Ge is now 3.44 Å away), and lies 0.6 Å off the site. At a charge of −1, it has 1 Ge at 1.89 Å, where Se had 2 Rh at 2.50 to 2.55 Å and 2 Ge at 2.52 to 2.68 Å (of which 2 Rh are now 2.76 to 2.98 Å away and 1 Ge is now 2.90 Å away), and lies 1.0 Å off the site.", "These further numbers aren't settled. A state at a charge of −3 isn't counted, since a carrier is too loosely held for this method to be trusted on its energy. If it is counted, then by r²SCAN's own states, at +1, 0, −1, −2 and −3, (−1/−3) lies 0.00 eV below the conduction-band bottom. A carrier in a wide orbital is counted from its band edge there, and moves with it from r²SCAN to HSE06. The energy of so spread an electron depends on the cell. At its one k-point, the perfect crystal's lowest empty level lies 0.07 eV above the conduction-band bottom.", "At a charge of −2, where it isn't stable, the last carriers may be the band's own, which only so small a cell holds near the defect. Only the nearest neighbours are listed, so longer bonds may be left out.", "The remaining notes are on the crystal's structure and ground state.", "At its size, the gap in r²SCAN is typically 20 to 40% too narrow, by our tests, and can be under half the real one."], "on_the_method": {"known_error": "Twenty donors' levels were 0.15 eV from measured ones on average, but the seven deeper than 0.1 eV were 0.4 off and the worst 1.4; formation energies were 0.5 eV off for Schottky and Frenkel pairs, nearly all in halides, and a like calculation of neutral oxygen vacancies was 0.8 eV off."}}, "run_times": {"this_property": ["Our DFT code, r²SCAN single point (32 atoms, 3×3×3 k-mesh): 26 s on 4 vCPUs (AMD EPYC).", "Our DFT code, HSE06 single point with band energies (32 atoms, 32 k-points, bands at 1 k-point): 5.1 min on 32 vCPUs (AMD EPYC).", "Our DFT code, HSE06 single point (32 atoms, 32 k-points): 3.8 min on 32 vCPUs (AMD EPYC).", "Our DFT code, r²SCAN single point with band energies (32 atoms, 32 k-points, bands at 4 k-points): 14 s on 16 vCPUs (AMD EPYC).", "Our DFT code, r²SCAN DFPT Γ-point phonons, permittivity and Born charges with their ground state (32 atoms, 54 k-points, further k-points of its own for the field's response): 10 min on 16 vCPUs (AMD EPYC).", "pydefect, finite-size charge corrections, 26 runs: 2 to 3 s each on 4 vCPUs (AMD EPYC), summing to 55 s.", "Its runs, timed or not, include those on the perfect crystal, and any on an element, but not those behind its hull of competing phases."]}}